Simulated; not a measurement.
{"formula": "Ca3AlP3", "space_group": "Pnma", "property": "point defect", "of": {"defect": "C on P's site", "site": ["P", "4c", 0.0414, 0.25, 0.3506]}, "method": {"name": "r²SCAN supercell at one k-point, searched from several starting structures in PBEsol, corrected for its size, and set against HSE06's band edges", "program": "VASP 6.6.1, with our DFT code for the band edges and the permittivity, and pydefect 0.10.1 for the correction", "known_error": "Twenty-four acceptors' levels were 0.26 eV from measured ones on average, and mostly too deep, and localised holes were up to 0.8 eV too deep; formation energies were 0.5 eV off for Schottky and Frenkel pairs, nearly all in halides, and a like calculation of neutral oxygen vacancies was 0.8 eV off."}, "notes": ["Only the nearest neighbours are listed, so longer bonds may be left out.", "The remaining notes are on the crystal's structure and ground state.", "The gap in r²SCAN is typically 20 to 30% too narrow, by our tests."], "caution": "Some of these results are doubtful; see the notes after them.", "structure": {"cell": {"a": 11.985, "b": 4.072, "c": 13.081}, "sites": [["Ca", "4c", 0.0716, 0.25, 0.1043], ["Ca", "4c", 0.2732, 0.25, 0.2902], ["Ca", "4c", 0.3548, 0.25, 0.001], ["Al", "4c", 0.0568, 0.25, 0.7027], ["P", "4c", 0.0414, 0.25, 0.3506], ["P", "4c", 0.0976, 0.25, 0.8822], ["P", "4c", 0.24, 0.25, 0.6271]], "relaxed_in": "r²SCAN", "starting_structure": "a calculated one from the Alexandria database"}, "values": {"host_band_gap_eV": 1.56, "stable_charges": [0, -1], "further_charges_may_be_stable": true, "transition_levels": [{"charges": "0/-1", "above_valence_band_eV": 0.26, "below_conduction_band_eV": 1.3}], "formation_energy_with_fermi_level_at_valence_band_top_eV": {"+2": 2.83, "+1": 3.01, "0": 2.37, "-1": 2.63}, "formation_energy_with_fermi_level_in_mid_gap_eV": 1.86, "growth_for_these_energies": {"favours_the_defect": "most", "chemical_potentials_from_elements_at_0_K_eV": {"C": -0.05, "P": -1.9}, "in_equilibrium_with": ["solid Ca₃P₂ from OQMD", "solid CaAl₂C₂ (structure by analogy)", "solid Ca₂C₆P from our own calculations"]}, "unpaired_electrons": {"0": 1, "-1": 0}}, "ground_state": {"method": "r²SCAN", "program": "our DFT code", "energy_above_hull_meV_per_atom": 0, "magnetic_order": "none"}, "notes_on_the_results": {"notes": ["Charges from +3 to −1 were calculated, in a supercell of 84 atoms whose images lie 12.0 Å apart. There, at one mean-value k-point, away from Γ, VASP relaxed 18 defect structures with PBEsol, and then, with r²SCAN, the best at each charge that the defect held. A relaxation stops, often at its first step in the second functional, once it is predicted to gain under 4 meV more in the first or 8 meV in the second, and that gain is counted. One that runs out of steps may have up to 50 meV left. The size correction (after Kumagai and Oba) uses a static permittivity of 15.0 to 16.9 by axis. Of three sites it is on the one that is lowest at a charge of −1, by 0.33 and 0.74 eV in PBEsol. Its other charges were started only there, and on another site its levels may differ.", "Aligned by the mean electrostatic potential, HSE06's valence-band top lies 0.27 eV below r²SCAN's, and its conduction-band bottom 0.09 eV above r²SCAN's, whose gap is 1.20 eV with the supercell's settings. Unless it is said below, a deep level stays put while those edges move, so its depth changes by that edge's shift.", "At the level (0/−1) the hole is localised on a single C (one with 2 Al and 4 Ca neighbours). Its energy is taken from the orbital that it empties, in the distorted cell with that orbital filled, since r²SCAN would spread it out, and moves with the valence-band top from r²SCAN to HSE06. In our tests holes that spread this far over their neighbours came out 0.2 to 0.3 eV too deep in a cell of the usual size. So this acceptor may really be shallow. It isn't known whether the defect can turn positive, since no starting structure put a second hole into the first one's distortion.", "At a charge of −1, it has 2 Al at 2.03 Å and 5 Ca at 2.65 to 3.30 Å, where P had 2 Al at 2.45 Å and 5 Ca at 2.89 to 3.24 Å. At a charge of 0 the defect has the localised hole. 47% of its orbital is on one C, with 7% on one Ca nearby. The C's 2 bonds to Al, of 2.03 Å, lengthen by 0.04 Å, and its 4 bonds to Ca, of 2.65 to 3.05 Å, lengthen by between 0.07 and 0.23 Å.", "At a charge of +1 it or the atoms near it can rearrange, but the best such structure that was found misses being stable by 0.64 eV where it comes nearest: it has 2 Al at 1.98 to 2.11 Å, 1 P at 2.05 Å and 2 Ca at 2.62 to 2.83 Å, where P had 2 Al at 2.45 Å and 5 Ca at 2.89 to 3.24 Å (of which 4 Ca are now 3.46 to 4.03 Å away), and lies 1.2 Å off the site, and one P atom has moved 0.8 Å towards the defect's site.", "The following capture's numbers are only for information, and aren't settled, since the carrier is loosely trapped, and in GaN such a one's emission came out 0.8 eV too low. At a charge of 0 the defect can capture an electron from the conduction-band bottom, which frees 1.30 eV. The atoms then move, by 1.9 amu^½ Å in mass-weighted distance, and give 0.32 eV to phonons, so the emission peaks at 0.98 eV. Of that relaxation, 0.10 eV is the correction for the cell's size, mostly for the ions' polarisation beyond it. The motion and its forces are only those within the cell. By the forces that set off that motion, the phonons' mean energy is 37 meV, and so the Huang–Rhys factor is 8.7. That makes the band 0.26 eV wide at half its height in the cold, and 0.33 eV at 300 K. The two states' parabolas cross 0.75 eV up, which is the classical barrier to capture without light. Any error in HSE06's gap passes into these energies.", "The remaining notes are on the crystal's structure and ground state.", "Learned potentials relaxed some other structures of this formula and put them higher, and DFT didn't calculate them, so one may still be lower."]}, "run_times": {"this_property": ["Our DFT code, r²SCAN single point (28 atoms, 20 k-points): 18 s on 4 vCPUs (AMD EPYC).", "Our DFT code, HSE06 single point (28 atoms, 24 k-points): 2.5 min on 32 vCPUs (AMD EPYC).", "Our DFT code, r²SCAN single point with band energies (28 atoms, 32 k-points, bands at 4 k-points): 25 s on 4 vCPUs (AMD EPYC).", "Our DFT code, r²SCAN DFPT Γ-point phonons, permittivity and Born charges with their ground state (28 atoms, 40 k-points, further k-points of its own for the field's response): 2.8 min on 16 vCPUs (AMD EPYC).", "pydefect, finite-size charge corrections, 22 runs: 2 to 4 s each on 4 vCPUs (AMD EPYC), summing to 62 s.", "Its runs, timed or not, include those on the perfect crystal, and any on an element, but not those behind its hull of competing phases."]}}